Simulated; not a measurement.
{"formula": "KEuPdO3", "space_group": "C2/m", "property": "relaxed structure and formation energy", "method": {"name": "r²SCAN", "program": "dft", "known_error": "On oxides and halides in our tests, it missed measured formation enthalpies by 0.07 eV per atom and volumes by 1% on average. Its competing phases and elements may have used any of our builds. Put on one zero, their energies agreed within 0.13 meV per atom in nine of ten, but about one magnetic run in fifty ended in another state."}, "notes": ["A learned potential took the relaxation's first steps, and DFT finished it. No distortion of lower symmetry was looked for, except any that an order of spins or orbitals brings, so the crystal may be unstable against one.", "The hull is built from a list of measured and predicted phases of these elements, in the same method. Most of those were relaxed by a learned potential and then loosely by DFT, which in a few left the potential's cell as it was.", "In our tests the cohesive energies of 22 transition metals missed by 0.4 eV per atom on average, and a compound carries its elements' errors in proportion.", "A label such as O1 counts that element's sites, in the structure's order.", "Our list of phases has no other structure of this formula, so none was compared.", "r²SCAN puts Eu's filled 4f levels too high, which narrows the gap of a compound of divalent Eu or closes it, and its volume can be 5% too small. It also binds trivalent Eu too weakly, by about 0.6 eV for each Eu atom beyond its usual error, in our test against measurement.", "Beside the open 4f shell of trivalent Ce, Eu or Yb, the gap in r²SCAN usually opens at the 4f levels, and was 4 to 8 times too narrow in our tests on five oxides.", "r²SCAN can choose the wrong magnetic order, or give one to a crystal that really has none."], "caution": "Some of these results are doubtful; see the notes after them.", "structure": {"cell": {"a": 13.132, "b": 3.923, "c": 7.329, "beta": 104.64}, "sites": [["K", "4i", 0.1433, 0, 0.0639], ["Eu", "4i", 0.1509, 0, 0.577], ["Pd", "4i", 0.494, 0, 0.7229], ["O", "4i", 0.0057, 0, 0.3073], ["O", "4i", 0.3323, 0, 0.6321], ["O", "4i", 0.3477, 0, 0.2223]], "relaxed_in": "r²SCAN", "before_relaxation": {"source": "a measured one from the Crystallography Open Database", "space_group": "C2/m", "cell": {"a": 13.058, "b": 3.92, "c": 7.33, "beta": 104.56}, "sites": [["K", "4i", 0.1435, 0, 0.0639], ["Eu", "4i", 0.1504, 0, 0.5774], ["Pd", "4i", 0.493, 0, 0.7208], ["O", "4i", 0.0062, 0, 0.3054], ["O", "4i", 0.3305, 0, 0.631], ["O", "4i", 0.3477, 0, 0.226]]}}, "values": {"formation_energy_eV_per_atom": -1.94, "energy_above_hull_meV_per_atom": 0, "cohesive_energy_eV_per_atom": 4.55, "band_gap_eV": 0.1, "gap_is_direct": false, "least_direct_gap_eV": 0.16, "density_g_per_cm3": 6.28, "volume_Å3_per_atom": 15.22, "magnetic_order": "ferromagnetic", "kind_of_order_is_decided_in_this_method": false, "net_moment_μB_per_formula_unit": 6.0, "dimensions_of_bonding": 3, "is_polar": false, "nearest_neighbours_Å": {"Pd–O": 1.97, "Eu–O": 2.31, "K–O": 2.64}, "neighbours": {"K": "7 O at 2.64 to 2.92 Å", "Eu": "7 O at 2.31 to 2.53 Å", "Pd": "4 O (2 at 1.97, 1 at 2.02 and 1 at 2.06 Å) [PdO₄ square]", "O1": "2 Pd at 1.97 Å (167° apart), 2 Eu at 2.37 and 2.41 Å and 2 K at 2.84 and 2.92 Å", "O2": "1 Pd at 2.06 Å, 3 Eu (1 at 2.31 and 2 at 2.53 Å) and 2 K at 2.92 Å", "O3": "1 Pd at 2.02 Å, 2 Eu at 2.45 Å and 3 K (1 at 2.64 and 2 at 2.90 Å)"}, "shortest_distances_of_other_pairs_Å": {"Eu–Pd": 3.19, "Pd–Pd": 3.31, "K–Pd": 3.31, "K–Eu": 3.6, "K–K": 3.64, "Eu–Eu": 3.66}, "lowest_mixture_of_other_formulas": [{"formula": "Eu2Pd2O5", "space_group": "P4_2/m", "share_of_atoms": 0.409, "formation_energy_eV_per_atom": -2.064, "structure_is_by_analogy": true}, {"formula": "KEuO2", "space_group": "R-3m", "share_of_atoms": 0.303, "formation_energy_eV_per_atom": -2.56, "structure_is_from": "the Materials Project"}, {"formula": "K3Pd2O4", "space_group": "Cmcm", "share_of_atoms": 0.273, "formation_energy_eV_per_atom": -1.158, "structure_is_from": "the Materials Project"}, {"formula": "Pd", "share_of_atoms": 0.015}], "energy_above_that_mixture_meV_per_atom": -4}, "measured": ["Measured at 294 K: a = 13.058 Å, b = 3.920 Å, c = 7.330 Å and β = 104.56° (Inorganic Chemistry, 2007; COD 4307582). The relaxed volume is 0.6% larger. In the measured cell, the relaxed fractional coordinates put every atom within 0.03 Å of its measured place.", "Measured: volume 15.13 Å³/atom (294 K, diffraction)."], "notes_on_the_results": {"notes": ["Through its 7 O, Eu shares edges with 5 Eu and 4 Pd, and a corner with 1 Pd. Through its 4 O, Pd shares edges with 4 Eu, and corners with 1 Eu and 2 Pd (Pd–O–Pd 167°). That count leaves out K.", "The formation energy is relative to bcc K, distorted bcc Eu (antiferromagnetic in r²SCAN), fcc Pd (ferromagnetic in r²SCAN, unlike the real metal; the moments lower that metal by about 10 meV per Pd atom) and O₂ molecules.", "The relaxed crystal is itself among the listed phases, one from the Materials Project, and the Materials Project or the COD lists a sample in its space group.", "Its Eu has a moment of about 6 μB, which marks it as trivalent, or nearly so. The real trivalent ion has no moment in its ground state, since its orbital moment, which is left out here, cancels its spin. r²SCAN also puts its one empty majority-spin 4f level at or just above the Fermi level, which closes any real gap or makes it far too narrow.", "The magnetic order is undecided, since the lowest states are too close to rank with confidence.", "The band gap is indirect, from the zone-boundary point k = (0.5, 0.5, 0) to the zone-boundary point k = (1, 0, −0.5). Both edges of the gap belong to the majority spin. The least direct gap within one spin lies at the zone-boundary point k = (1, 0, 0). Here k is in the reciprocal axes of the conventional cell."]}, "run_times": {"relaxation_and_ground_state": ["r²SCAN single point, 6 runs (12 atoms, spin-polarised): from 16 s (60 k-points) to 27 s (120 k-points, light settings) on 4 vCPUs (AMD EPYC), summing to 2.0 min.", "r²SCAN single point, 15 runs (spin-polarised): from 12 s (24 atoms, 60 k-points, light settings) to 44 s (48 atoms, 32 k-points, light settings) on 16 vCPUs (AMD EPYC), summing to 4.7 min.", "r²SCAN relaxation (12 atoms, 225 k-points, spin-polarised, 6 steps): 27 s on 16 vCPUs (AMD EPYC).", "r²SCAN single point with band energies, 2 runs (12 atoms, 240 k-points, spin-polarised): 24 s (bands at 42 k-points) and 27 s (bands at 226 k-points) on 16 vCPUs (AMD EPYC).", "Together these used 1.7 vCPU-hours."]}}